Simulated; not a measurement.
{"formula": "HfHCl3", "space_group": "Ima2", "property": "spin–orbit splittings at the band edges", "method": {"name": "r²SCAN with spin–orbit coupling", "program": "dft", "known_error": "In our tests on 11 semiconductors with no atom heavier than tellurium, r²SCAN's split-off energies were typically 5% under the measured ones (in Carrier and Wei, arXiv:cond-mat/0403409), while its gaps are usually too narrow, and its spin splittings have had only one test against measurement (Sakano et al., arXiv:1205.3005)."}, "notes": ["The bands, and so the gap, were made self-consistent with spin–orbit coupling, with no atom moved.", "Coordinates of k are in the reciprocal axes of the conventional cell.", "The remaining notes are on the crystal's structure and ground state.", "The gap of a halide in r²SCAN+rVV10 is typically 25 to 35% too narrow, by our tests."], "structure": {"cell": {"a": 7.819, "b": 12.402, "c": 6.624}, "sites": [["Hf", "4b", 0.25, 0.2084, 0], ["H", "4b", 0.25, 0.1867, 0.2938], ["Cl", "4b", 0.25, 0.1107, 0.659], ["Cl", "8c", 0.0256, 0.6431, 0.5513]], "relaxed_in": "r²SCAN+rVV10", "starting_structure": "a calculated one from the Alexandria database"}, "values": {"r²SCAN_gap_without_the_coupling_eV": 4.1, "r²SCAN_gap_with_the_coupling_eV": 4.07, "valence_top_at": "near k = (0.45, 0, 0.45)", "conduction_bottom_at": "near k = (0, 0.96, 0)", "valence_spin_splitting_meV": 3, "conduction_spin_splitting_meV": 2, "conduction_spin_splitting_coefficient_α_eV_Å": "under 0.05"}, "ground_state": {"method": "r²SCAN+rVV10", "program": "dft", "energy_above_hull_meV_per_atom": 130, "magnetic_order": "none"}, "notes_on_the_results": {"notes": ["Without the coupling, neither edge is a threefold level that lies clear of the other bands, so no split-off energy is given.", "Spins at the valence edge: the band's two branches lie 2.8 meV apart. The edge lies 0.065 Å⁻¹ from the zone-boundary point k = (0.5, 0, 0.5), where time reversal makes them meet, and 7.8 meV higher than the band there. That is more than the splitting, so the edge has been moved by something else, and no Rashba coefficient describes it.", "Spins at the conduction edge: the band's two branches lie 1.8 meV apart. The edge lies 0.021 Å⁻¹ from the zone-boundary point k = (0, 1, 0), where time reversal makes them meet, and under 1 meV lower than the band there. Near that point they have no splitting that is linear in k, or one with a coefficient under 0.05 eV Å."]}, "run_times": {"this_property": ["r²SCAN single point, 2 runs (10 atoms): 10 s (32 k-points) and 21 s (135 k-points) on 4 vCPUs (Intel Xeon).", "r²SCAN single point with band energies, 3 runs (10 atoms, 32 k-points): from 22 s (bands at 26 k-points) to 41 s (bands at 59 k-points) on 4 vCPUs, summing to 91 s.", "r²SCAN+SOC single point with band energies (10 atoms, 32 k-points, with a search for the band edges): 3.8 min on 16 vCPUs (Intel Xeon).", "Together these used 69 vCPU-minutes."]}}